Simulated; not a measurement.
{"formula": "Fe2O3", "space_group": "Ia-3", "property": "refractive index and optical absorption", "method": {"name": "r²SCAN+U by independent particles, moved to HSE06's gap, without excitons, local fields, phonons or spin–orbit coupling", "program": "dft", "known_error": "We have no test on magnets, and in our tests on 54 other crystals with direct gaps over 1.2 eV, it missed the refractive index measured below the gap by 3% on average."}, "notes": ["In a magnet one shift for all transitions is crude, and those within an ion's own shell, which colour many such crystals, are missing. Its magnetic order, with its orbitals, has less symmetry than the given structure, and so adds to any difference between polarisations. Domains, or warmth, would average that part out.", "The onsets share the error of HSE06's gap. In our tests on 44 magnetic insulators of 3d metals, HSE06 missed the measured gap, mostly an edge of absorption, by 0.7 eV on average, and was usually too wide.", "The remaining notes are on the crystal's structure and ground state.", "A real form can lie above another if it is made at high pressure or temperature. DFT can also misrank two forms, as r²SCAN puts rutile above anatase, and hcp Co above bcc.", "In our tests on oxides, the gap in r²SCAN with a U missed measured ones by 0.5 eV on average, and was about as often too wide as too narrow.", "r²SCAN+U can choose the wrong magnetic order, or give one to a crystal that really has none."], "caution": "Some of these results are doubtful; see the notes after them.", "structure": {"cell": {"a": 9.422}, "sites": [["Fe", "8a", 0, 0, 0], ["Fe", "24d", 0.284, 0, 0.25], ["O", "48e", 0.0944, 0.1424, 0.6314]], "relaxed_in": "r²SCAN+U (U = 2.5 eV on Fe)", "starting_structure": "a calculated one from the Materials Project"}, "values": {"refractive_index_at_long_wavelengths": 2.31, "electronic_permittivity": 5.32, "refractive_index_at_589_nm": 2.45, "abbe_number": 11, "onset_of_direct_absorption_at_1_per_μm_eV": 3.16, "onset_above_band_gap_eV": 0.07, "onset_of_direct_absorption_at_10_per_μm_eV": 3.41, "direct_absorption_at_589_nm_per_μm": 0, "efficiency_of_an_ideal_solar_cell_0.5_μm_thick_by_direct_absorption_percent": 3.1}, "measured": ["Measured on Fe2O3 (α, R-3c): electronic permittivity 6.7 (along c, 298 K, infrared-active phonon modes).", "Measured on Fe2O3 (R-3c): electronic permittivity 6.7 (single crystal, along c, infrared reflectivity).", "Measured on Fe2O3 (R-3c): electronic permittivity 7 (single crystal, in the basal plane, infrared reflectivity).", "Measured on Fe2O3 (hematite, R-3c): refractive index 3.22 (at 589 nm).", "Measured on Fe2O3 (hematite, R-3c): refractive index 3.042 (at 589 nm).", "Measured on Fe2O3 (hematite, R-3c): refractive index 3.04 (at 589.3 nm)."], "ground_state": {"method": "r²SCAN+U", "program": "dft", "energy_above_hull_meV_per_atom": 39, "magnetic_order": "antiferromagnetic"}, "notes_on_the_results": {"notes": ["Every transition is moved up by 0.97 eV, which makes the least direct gap 3.09 eV, as in HSE06. That is also its band gap, to within 0.02 eV.", "The transition across r²SCAN+U's least direct gap is forbidden or nearly so: its Kane energy 2|p|²/m is under 0.01 eV. The first transition at that point whose mean Kane energy is 1 eV or more lies 1.63 eV higher.", "The polarisations' onsets lie close together: their spread, from where one reaches 1 per μm to where all do, is 0.03 eV.", "Up to 10 eV, the mean ε₂, smoothed, has a peak of 6.8 at 5.5 eV.", "Sunlight (AM1.5G) offers 1.4 mA/cm² above the band gap of 3.09 eV, of which a film 500 nm thick on a mirror, with no reflection at its front, absorbs 1.2. With only the radiative loss of a perfect absorber with that gap, a film's efficiency would be 3.1%.", "The order of its spins splits polarisations that the given structure makes alike, so the spread of the onsets is unsure, and the birefringence may owe something to that order.", "The remaining notes are on the crystal's structure and ground state.", "The crystal lies 39 meV per atom above another structure of this formula, a measured one (COD 2101167) in space group R-3c.", "In its magnetic order, a distortion strains the crystal by up to 0.6% and shifts atoms by up to 0.04 Å, which is averaged out in the structure that is given."]}, "run_times": {"this_property": ["HSE06 single point with band energies (80 atoms, 4 k-points, bands at 3 k-points, spin-polarised): 3.4 min on 32 vCPUs (AMD EPYC).", "r²SCAN+U single point with independent-particle optics (80 atoms, 54 k-points, 358 empty bands, spin-polarised): 99 min on 32 vCPUs (AMD EPYC).", "r²SCAN+U single point with independent-particle optics (80 atoms, 54 k-points, 1 k-point for the optics, 265 empty bands, spin-polarised): 9.3 min on 16 vCPUs (AMD EPYC).", "Together these used 57 vCPU-hours."]}}